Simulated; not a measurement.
{"formula": "MoFeNi6", "space_group": "P4/mmm", "property": "magnetic moments under pressure", "method": {"name": "r²SCAN, from cells of slightly less and more volume with the shape and atoms relaxed, at 0 K", "program": "dft", "known_error": "In our tests of r²SCAN on three strongly magnetic metals, the net moment's fall with pressure was within 12% of the measured one in two of them, but three times too small in YFe₂, and in 29 crystals whose d ln m/d ln V was 1 or more, another meta-GGA found no magnetic order in half, and typically differed by a factor of two in the rest."}, "notes": ["The remaining notes are on the crystal's structure and ground state.", "r²SCAN puts the magnetic metals Cr, Fe and Co too low in energy beside many of their compounds, so one that has been made can seem unstable, most of all where that element is among its competing phases.", "r²SCAN can give a metal moments that are too large, or that the real one lacks, and can choose the wrong order."], "values": {"log_moment_slope_with_log_volume": 0.72, "hydrostatic_bulk_modulus_GPa": 228}, "structure": {"cell": {"a": 3.555, "c": 7.121}, "sites": [["Mo", "1a", 0, 0, 0], ["Fe", "1b", 0, 0, 0.5], ["Ni", "1c", 0.5, 0.5, 0], ["Ni", "1d", 0.5, 0.5, 0.5], ["Ni", "4i", 0, 0.5, 0.2537]], "relaxed_in": "r²SCAN", "starting_structure": "a calculated one from the Alexandria database"}, "ground_state": {"method": "r²SCAN", "program": "dft", "energy_above_hull_meV_per_atom": 74, "magnetic_order": "ferromagnetic"}, "notes_on_the_results": {"notes": ["With 2% less and more volume (steps of 0.02 in ln V), and the shape and atoms relaxed, in the same magnetic order, the pressure changes by +4.77 and −4.33 GPa, which is a bulk modulus of 228 GPa. Each 1% of volume changes a by 0.32% and c by 0.36%.", "The integral of the spin density's size, which is 0.85 μB per atom, changes by −1.38% when squeezed and by +1.51% when stretched, so d ln m/d ln V is 0.72. The net moment changes by −0.065 and +0.071 μB per formula unit."]}, "run_times": {"this_property": ["r²SCAN relaxation in a fixed cell, 7 runs (8 atoms, 968 k-points, spin-polarised): from 14 s (1 step) to 28 s (3 steps) on 16 vCPUs (Intel Xeon), summing to 2.3 min."]}}